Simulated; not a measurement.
{"series": "Responses to fields and strains: HfO2 with 2n Y on cation sites and n Mo on cation sites, in a cell of 32 formula units, stress-free", "what_changes": "the number n", "about": "These values are gathered from the members' own records, and the series may have further members that aren't given here. A pair of members is compared in the methods that have both. The methods disagree on it if two put it in opposite orders, each by more than any stated margin, and it's otherwise too close to tell if one is within that margin. Signs are counted likewise. A percentage is null where the mean size is within the margin. Agreement between methods doesn't show that they're right.", "quantities": [{"quantity": "the polar phase's mean static permittivity", "methods_and_checks": ["DFT, for one domain at 0 K, from structures that the learned potential PET-MAD proposed. Each functional has its own relaxations. Against measurements, the static permittivity of stress-free cells in r²SCAN+rVV10 had errors of −31 to +145% (8 values) in HfO2 and its alloys and −11 to +27% (6 values) in ZrO2 and its alloys."], "members": [{"member": "n = 0 (Hf32O64)", "r²SCAN+rVV10": 20.9, "r²SCAN": 21.6, "PBEsol": 22.3, "LDA": 21.1, "HSE06": 20.8}, {"member": "n = 1 (Hf29Y2MoO64)", "r²SCAN+rVV10": 22.3, "r²SCAN": 23.2, "PBEsol": 23.7, "LDA": 22.3, "HSE06": 22.6}, {"member": "n = 2 (Hf26Y4Mo2O64)", "r²SCAN+rVV10": 22.9, "r²SCAN": 23.7, "PBEsol": 24.4, "LDA": 23.1, "HSE06": 23.0}], "agreement": {"margin": 0.2, "all methods": {"on_each_member's_sign": {"agree": 3, "disagree": 0}, "on_each_pair's_order": {"agree": 3, "disagree": 0}}, "r²SCAN against r²SCAN+rVV10": {"on_each_member's_sign": {"agree": 3, "disagree": 0}, "on_each_pair's_order": {"agree": 3, "disagree": 0}, "mean_difference": 0.8, "mean_absolute_difference_as_percent_of_the_mean_size": 3.6, "mean_absolute_difference_in_changes_between_members_as_percent_of_their_mean_size": 10.0}, "PBEsol against r²SCAN+rVV10": {"on_each_member's_sign": {"agree": 3, "disagree": 0}, "on_each_pair's_order": {"agree": 3, "disagree": 0}, "mean_difference": 1.43, "mean_absolute_difference_as_percent_of_the_mean_size": 6.5, "mean_absolute_difference_in_changes_between_members_as_percent_of_their_mean_size": 5.0}, "LDA against r²SCAN+rVV10": {"on_each_member's_sign": {"agree": 3, "disagree": 0}, "on_each_pair's_order": {"agree": 3, "disagree": 0}, "mean_difference": 0.133, "mean_absolute_difference_as_percent_of_the_mean_size": 0.6, "mean_absolute_difference_in_changes_between_members_as_percent_of_their_mean_size": 10.0}, "HSE06 against r²SCAN+rVV10": {"on_each_member's_sign": {"agree": 3, "disagree": 0}, "on_each_pair's_order": {"agree": 3, "disagree": 0}, "mean_difference": 0.1, "mean_absolute_difference_as_percent_of_the_mean_size": 0.8, "mean_absolute_difference_in_changes_between_members_as_percent_of_their_mean_size": 20.0}}}, {"quantity": "the polar phase's e33, in C/m²", "methods_and_checks": ["DFT, for one domain at 0 K, from structures that the learned potential PET-MAD proposed. Each functional has its own relaxations. Signs are for an axis along the polarisation, as counted from the fluorite structure. This quantity wasn't checked against measurements in HfO2 or ZrO2."], "members": [{"member": "n = 0 (Hf32O64)", "r²SCAN+rVV10": -1.4, "r²SCAN": -1.27, "PBEsol": -1.34, "LDA": -1.47, "HSE06": -1.3}, {"member": "n = 1 (Hf29Y2MoO64)", "r²SCAN+rVV10": -1.5, "r²SCAN": -1.43, "PBEsol": -1.43, "LDA": -1.53, "HSE06": -1.54}, {"member": "n = 2 (Hf26Y4Mo2O64)", "r²SCAN+rVV10": -1.67, "r²SCAN": -1.6, "PBEsol": -1.59, "LDA": -1.71, "HSE06": -1.65}], "agreement": {"margin": 0.015, "all methods": {"on_each_member's_sign": {"agree": 3, "disagree": 0}, "on_each_pair's_order": {"agree": 3, "disagree": 0}}, "r²SCAN against r²SCAN+rVV10": {"on_each_member's_sign": {"agree": 3, "disagree": 0}, "on_each_pair's_order": {"agree": 3, "disagree": 0}, "mean_difference": 0.09, "mean_absolute_difference_as_percent_of_the_mean_size": 5.9, "mean_absolute_difference_in_changes_between_members_as_percent_of_their_mean_size": 22.2}, "PBEsol against r²SCAN+rVV10": {"on_each_member's_sign": {"agree": 3, "disagree": 0}, "on_each_pair's_order": {"agree": 3, "disagree": 0}, "mean_difference": 0.07, "mean_absolute_difference_as_percent_of_the_mean_size": 4.6, "mean_absolute_difference_in_changes_between_members_as_percent_of_their_mean_size": 7.4}, "LDA against r²SCAN+rVV10": {"on_each_member's_sign": {"agree": 3, "disagree": 0}, "on_each_pair's_order": {"agree": 3, "disagree": 0}, "mean_difference": -0.0467, "mean_absolute_difference_as_percent_of_the_mean_size": 3.1, "mean_absolute_difference_in_changes_between_members_as_percent_of_their_mean_size": 14.8}, "HSE06 against r²SCAN+rVV10": {"on_each_member's_sign": {"agree": 3, "disagree": 0}, "on_each_pair's_order": {"agree": 3, "disagree": 0}, "mean_difference": 0.0267, "mean_absolute_difference_as_percent_of_the_mean_size": 3.5, "mean_absolute_difference_in_changes_between_members_as_percent_of_their_mean_size": 51.9}}}, {"quantity": "the polar phase's d33 with its plane clamped, in pm/V", "methods_and_checks": ["DFT, for one domain at 0 K, from structures that the learned potential PET-MAD proposed. Each functional has its own relaxations. Signs are for an axis along the polarisation, as counted from the fluorite structure. This quantity wasn't checked against measurements in HfO2 or ZrO2."], "members": [{"member": "n = 0 (Hf32O64)", "r²SCAN+rVV10": -3.42, "r²SCAN": -3.1, "PBEsol": -3.42, "LDA": -3.64, "HSE06": -3.11}, {"member": "n = 1 (Hf29Y2MoO64)", "r²SCAN+rVV10": -3.87, "r²SCAN": -3.69, "PBEsol": -3.86, "LDA": -3.98, "HSE06": -3.96}, {"member": "n = 2 (Hf26Y4Mo2O64)", "r²SCAN+rVV10": -4.64, "r²SCAN": -4.48, "PBEsol": -4.58, "LDA": -4.73, "HSE06": -4.65}], "agreement": {"margin": 0.05, "all methods": {"on_each_member's_sign": {"agree": 3, "disagree": 0}, "on_each_pair's_order": {"agree": 3, "disagree": 0}}, "r²SCAN against r²SCAN+rVV10": {"on_each_member's_sign": {"agree": 3, "disagree": 0}, "on_each_pair's_order": {"agree": 3, "disagree": 0}, "mean_difference": 0.22, "mean_absolute_difference_as_percent_of_the_mean_size": 5.5, "mean_absolute_difference_in_changes_between_members_as_percent_of_their_mean_size": 13.1}, "PBEsol against r²SCAN+rVV10": {"on_each_member's_sign": {"agree": 3, "disagree": 0}, "on_each_pair's_order": {"agree": 3, "disagree": 0}, "mean_difference": 0.0233, "mean_absolute_difference_as_percent_of_the_mean_size": 0.6, "mean_absolute_difference_in_changes_between_members_as_percent_of_their_mean_size": 4.9}, "LDA against r²SCAN+rVV10": {"on_each_member's_sign": {"agree": 3, "disagree": 0}, "on_each_pair's_order": {"agree": 3, "disagree": 0}, "mean_difference": -0.14, "mean_absolute_difference_as_percent_of_the_mean_size": 3.5, "mean_absolute_difference_in_changes_between_members_as_percent_of_their_mean_size": 10.7}, "HSE06 against r²SCAN+rVV10": {"on_each_member's_sign": {"agree": 3, "disagree": 0}, "on_each_pair's_order": {"agree": 3, "disagree": 0}, "mean_difference": 0.07, "mean_absolute_difference_as_percent_of_the_mean_size": 3.4, "mean_absolute_difference_in_changes_between_members_as_percent_of_their_mean_size": 32.8}}}, {"quantity": "the tetragonal phase's mean static permittivity", "methods_and_checks": ["DFT, for one domain at 0 K, from structures that the learned potential PET-MAD proposed. Each functional has its own relaxations. Against measurements, the static permittivity of stress-free cells in r²SCAN+rVV10 had errors of −31 to +145% (8 values) in HfO2 and its alloys and −11 to +27% (6 values) in ZrO2 and its alloys."], "members": [{"member": "n = 0 (Hf32O64)", "r²SCAN+rVV10": 79.6, "r²SCAN": 122.1, "PBEsol": 85.4, "LDA": 56.2, "HSE06": 81.3}, {"member": "n = 1 (Hf29Y2MoO64)", "note": "In r²SCAN, PBEsol, LDA and HSE06 the tetragonal cell has distorted with the cell's own period, and only 34 to 62% of the Hf and Zr that could have eight bonds keep them. That can halve its permittivity. The other methods are in a less distorted form. In r²SCAN+rVV10 the tetragonal cell would deform if it were wholly free, so its permittivity is only that of a held cell. The other methods weren't tested for that.", "PBEsol": 32.7, "LDA": 32.9, "HSE06": 39.7}, {"member": "n = 2 (Hf26Y4Mo2O64)", "note": "In every method the tetragonal cell has distorted with the cell's own period, and only 38 to 46% of the Hf and Zr that could have eight bonds keep them. That can halve its permittivity.", "r²SCAN+rVV10": 29.1, "r²SCAN": 30.7, "PBEsol": 30.7, "LDA": 28.7, "HSE06": 29.2}]}, {"quantity": "the monoclinic phase's mean static permittivity", "methods_and_checks": ["DFT, for one domain at 0 K, from structures that the learned potential PET-MAD proposed. Each functional has its own relaxations. Against measurements, the static permittivity of stress-free cells in r²SCAN+rVV10 had errors of −31 to +145% (8 values) in HfO2 and its alloys and −11 to +27% (6 values) in ZrO2 and its alloys."], "members": [{"member": "n = 0 (Hf32O64)", "r²SCAN+rVV10": 17.3, "r²SCAN": 17.6, "PBEsol": 18.2, "LDA": 17.5, "HSE06": 17.0}, {"member": "n = 1 (Hf29Y2MoO64)", "r²SCAN+rVV10": 18.1, "r²SCAN": 18.6, "PBEsol": 19.1, "LDA": 18.3, "HSE06": 18.0}, {"member": "n = 2 (Hf26Y4Mo2O64)", "r²SCAN+rVV10": 19.0, "r²SCAN": 19.6, "PBEsol": 20.0, "LDA": 19.0, "HSE06": 19.1}], "agreement": {"margin": 0.2, "all methods": {"on_each_member's_sign": {"agree": 3, "disagree": 0}, "on_each_pair's_order": {"agree": 3, "disagree": 0}}, "r²SCAN against r²SCAN+rVV10": {"on_each_member's_sign": {"agree": 3, "disagree": 0}, "on_each_pair's_order": {"agree": 3, "disagree": 0}, "mean_difference": 0.467, "mean_absolute_difference_as_percent_of_the_mean_size": 2.6, "mean_absolute_difference_in_changes_between_members_as_percent_of_their_mean_size": 17.6}, "PBEsol against r²SCAN+rVV10": {"on_each_member's_sign": {"agree": 3, "disagree": 0}, "on_each_pair's_order": {"agree": 3, "disagree": 0}, "mean_difference": 0.967, "mean_absolute_difference_as_percent_of_the_mean_size": 5.3, "mean_absolute_difference_in_changes_between_members_as_percent_of_their_mean_size": 5.9}, "LDA against r²SCAN+rVV10": {"on_each_member's_sign": {"agree": 3, "disagree": 0}, "on_each_pair's_order": {"agree": 3, "disagree": 0}, "mean_difference": 0.133, "mean_absolute_difference_as_percent_of_the_mean_size": 0.7, "mean_absolute_difference_in_changes_between_members_as_percent_of_their_mean_size": 11.8}, "HSE06 against r²SCAN+rVV10": {"on_each_member's_sign": {"agree": 3, "disagree": 0}, "on_each_pair's_order": {"agree": 3, "disagree": 0}, "mean_difference": -0.1, "mean_absolute_difference_as_percent_of_the_mean_size": 0.9, "mean_absolute_difference_in_changes_between_members_as_percent_of_their_mean_size": 23.5}}}]}